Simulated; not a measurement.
{"formula": "La8IrPd2", "space_group": "C2/m", "property": "Bader charges", "method": {"name": "r²SCAN, with Bader's analysis of the density", "program": "our DFT code", "known_error": "In our tests on over 100 crystals, our DFT code's and VASP's mean charges of an element differed by 0.01 e in the median, and by about 0.3 e at most, in perchlorates, where our DFT code's match a calculation with all the electrons."}, "notes": ["Sites are numbered by element in the order of the structure's list, and are given only where an element's atoms differ by 0.05 e or more.", "A Bader charge is not an oxidation state: in a salt it's usually smaller, and in an alloy it also counts how the atoms share the space.", "Our own script averages the atoms' charges, and gives any maximum of the density on a bond between two like atoms of a non-metal or metalloid to those atoms.", "Electrons between the atoms, as in an electride, count as an atom's unless the density has a maximum there.", "The values leave out spin–orbit coupling."], "caution": "The crystal's structure or ground state is in some doubt; see the notes after the results.", "structure": {"cell": {"a": 19.152, "b": 4.059, "c": 9.334, "beta": 94.17}, "sites": [["La", "4i", 0.0943, 0, 0.5348], ["La", "4i", 0.1538, 0, 0.9769], ["La", "4i", 0.277, 0, 0.6653], ["La", "4i", 0.4895, 0, 0.7909], ["Ir", "2a", 0, 0, 0], ["Pd", "4i", 0.3313, 0, 0.2607]], "relaxed_in": "r²SCAN", "starting_structure": "a calculated one from the Alexandria database"}, "values": {"mean_charges_e": {"La": 0.71, "Ir": -2.03, "Pd": -1.83}, "charges_of_unlike_sites_e": {"La1": 0.34, "La2": 1.07, "La3": 0.49, "La4": 0.95}, "mean_basin_volumes_Å3": {"La": 32.8, "Ir": 33.5, "Pd": 33.0}}, "ground_state": {"method": "r²SCAN", "program": "our DFT code", "energy_above_hull_meV_per_atom": 35, "magnetic_order": "ferromagnetic", "kind_of_order_is_decided_in_this_method": false}, "notes_on_the_results": {"notes": ["The remaining notes are on the crystal's structure and ground state.", "The magnetic order is undecided, since the lowest states are too close to rank with confidence. DFT often gives a metal weak moments that the real one lacks, so this one's may not be real."]}, "run_times": {"this_property": ["Our DFT code, r²SCAN single point with Bader charges (11 atoms, 240 k-points, spin-polarised): 1.7 min on 16 vCPUs (AMD EPYC)."]}}